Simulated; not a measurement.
{"formula": "Ce2Ir3Si5", "space_group": "Ibam", "property": "Mössbauer parameters", "of": {"nucleus": "193Ir"}, "method": {"name": "r²SCAN", "program": "dft", "known_error": "These runs use the DFT code's usual PAW data, as the ground state did."}, "notes": ["The hyperfine field rests on the calculated magnetic order, leaves out its orbital and dipolar parts, which can be as large, and isn't given as a value. It has hardly been tested at this nucleus, and may be several times off.", "Spin–orbit coupling is left out, which can move the gradients at and beside Ce and Ir. In our tests it moved some heavy elements' by next to nothing, and Bi's in Bi₂Se₃ by over half.", "The gradients are those of the magnetic state, whose order, uneven filling of the orbitals or slight distortion can give a site a gradient or an asymmetry that the structure's symmetry forbids.", "The remaining notes are on the crystal's structure and ground state.", "r²SCAN leaves the 4f electron of trivalent Ce at the Fermi level, which can make an insulator a metal. A partly filled 4f shell has several states in r²SCAN, and a calculation can end in one that is up to 0.1 eV per atom above the lowest.", "r²SCAN can give a metal moments that are too large, or that the real one lacks, and can choose the wrong order."], "structure": {"cell": {"a": 10.005, "b": 11.546, "c": 5.892}, "sites": [["Ce", "8j", 0.2304, 0.3698, 0], ["Ir", "4a", 0, 0, 0.25], ["Ir", "8j", 0.1146, 0.6391, 0], ["Si", "4b", 0.5, 0, 0.25], ["Si", "8g", 0, 0.2283, 0.25], ["Si", "8j", 0.1515, 0.1076, 0]], "relaxed_in": "r²SCAN", "starting_structure": "a calculated one from the Materials Project"}, "values": {"sites": {"Ir1": {"isomer_shift_mm_per_s": -0.16, "quadrupole_splitting_mm_per_s": -3.63, "Vzz_1e21_V_per_m2": -22.5, "asymmetry": 0.55, "Vzz_axis": "along a", "contact_hyperfine_field_T": null}, "Ir2": {"isomer_shift_mm_per_s": 0.92, "quadrupole_splitting_mm_per_s": -1.11, "Vzz_1e21_V_per_m2": -7.14, "asymmetry": 0.15, "Vzz_axis": "at 38° to its shortest bond (to Si)", "contact_hyperfine_field_T": null}}, "mean_isomer_shift_mm_per_s": 0.56}, "ground_state": {"method": "r²SCAN", "program": "dft", "energy_above_hull_meV_per_atom": 0, "magnetic_order": "antiferromagnetic"}, "notes_on_the_results": {"notes": ["The parameters are for atoms at rest. Velocities are for the γ ray of 73 keV. The splitting has the sign of eQVzz, for the ground level's tabulated quadrupole moment Q of +751 mb (Stone, IAEA, INDC(NDS)-0833, 2021). A site's number counts its element's sites in the structure's order.", "At Ir1 the calculation gives a contact hyperfine field of zero.", "At Ir2 the calculation gives a contact hyperfine field of size 1.3 T.", "By Löwdin's projections in the DFT code, Ir1's d orbitals hold 8.04 electrons, and dxy + dx²−y² − (dxz + dyz)/2 − dz² is −0.12, with z along the axis of Vzz; Ir2's d orbitals hold 8.06 electrons, and dxy + dx²−y² − (dxz + dyz)/2 − dz² is +0.02, with z along the axis of Vzz. These counts move charge from anions to cations, so they compare only between sites with like neighbours, and to about 0.03 electron. A positive imbalance makes Vzz more positive, but uneven p orbitals, which aren't counted, often outweigh it.", "The isomer shift is against Ir metal, from the density at the nucleus by a straight line that is fitted to the measured shifts of 7 sites. So few sites make the known error itself unsure, and five of them are complex ions, which we calculated in salts of our own choice."]}, "run_times": {"this_property": ["r²SCAN single point with electric field gradients (20 atoms, 576 k-points, spin-polarised): 9.6 min on 16 vCPUs (Intel Xeon).", "r²SCAN single point with electric field gradients on a coarser k-mesh as a check (20 atoms, 288 k-points, spin-polarised): 3.1 min on 16 vCPUs (Intel Xeon).", "r²SCAN single point (20 atoms, 288 k-points, spin-polarised): 3.7 min on 16 vCPUs (AMD EPYC).", "Together these used 4.4 vCPU-hours."]}}